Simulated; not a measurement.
{"formula": "W3Te2Se4", "space_group": "P-6m2", "property": "Seebeck coefficient against doping and temperature", "of": {"carriers": "holes"}, "method": {"name": "Boltzmann equation at a constant relaxation time, on r²SCAN's bands with spin–orbit coupling and without rVV10", "program": "The DFT code and BoltzTraP2 26.3.1", "known_error": "In our tests on 18 doped crystals with gaps under 1 eV in r²SCAN, it missed 76 measured coefficients by 24 μV/K in the median, and nine in ten by under 100. Our checks add no k-points between the lines that a note describes, so a value can occasionally be off by several times what they show, above all where many bands cross near an edge, as in a supercell."}, "notes": ["Each mass is that of one parabolic band with as many holes and the same conductivity or Seebeck coefficient. Those are of the holes alone, and count the undoped crystal's own among them.", "While one sign of carrier conducts, the coefficient depends on how the relaxation time changes with energy, and not on its length. The second set of values has scattering in proportion to the density of states, which in doped crystals missed measurements by more, nearly always falling short, and sometimes had the wrong sign.", "Doping only moves the Fermi level in the static crystal's bands, which is crude at 10²¹ per cm³. Phonon drag and polarons are left out, and whether the crystal can be so doped or so heated isn't calculated.", "The remaining notes are on the crystal's structure and ground state.", "Without spin–orbit coupling, a narrow gap in r²SCAN+rVV10 of a compound of Sb, Te, Hg or Tl can be too wide as well as too narrow.", "With spin–orbit coupling a gap in r²SCAN+rVV10 is usually too narrow, so it needn't be nearer the real one than the gap without."], "caution": "Some of these results are doubtful; see the notes after them.", "values": {"net_doping_per_cm3": [1e+18, 1e+19, 1e+20, 1e+21], "seebeck_coefficient_microvolt_per_K": {"300 K": [441, 243, 65, 44], "600 K": [282, 315, 139, 93], "900 K": [-176, 138, 215, 131]}, "seebeck_coefficient_with_scattering_by_density_of_states_microvolt_per_K": {"300 K": [428, 230, 43, -48], "600 K": [377, 282, 86, -31], "900 K": [36, 215, 134, 2]}, "seebeck_coefficient_by_axis_microvolt_per_K": {"a": {"300 K": [441, 243, 65, 44], "600 K": [284, 315, 139, 93], "900 K": [-167, 144, 215, 130]}, "c": {"300 K": [358, 160, null, null], "600 K": [null, null, null, null], "900 K": [null, null, null, null]}}, "conductivity_over_relaxation_time_1e18_per_ohm_m_s": {"300 K": [0.037, 0.36, 3.0, 11], "600 K": [0.041, 0.29, 2.4, 11], "900 K": [0.3, 0.33, 1.9, 11]}, "conductivity_over_relaxation_time_by_axis_1e18_per_ohm_m_s": {"a": {"300 K": [0.055, 0.54, 4.5, 17], "600 K": [0.061, 0.44, 3.6, 16], "900 K": [0.44, 0.49, 2.8, 16]}, "c": {"300 K": [1.6e-05, 0.00013, 0.00035, null], "600 K": [null, null, null, null], "900 K": [null, null, null, null]}}, "undoped_seebeck_coefficient_microvolt_per_K": {"300 K": -243, "600 K": -215, "900 K": -215}, "undoped_seebeck_coefficient_with_scattering_by_density_of_states_microvolt_per_K": {"300 K": 199, "600 K": 71, "900 K": 0}, "undoped_seebeck_coefficient_by_axis_microvolt_per_K": {"a": {"300 K": -242, "600 K": -210, "900 K": -206}, "c": {"300 K": -1186, "600 K": null, "900 K": null}}, "undoped_conductivity_over_relaxation_time_1e18_per_ohm_m_s": {"300 K": 7.2e-05, "600 K": 0.032, "900 K": 0.31}, "undoped_conductivity_over_relaxation_time_by_axis_1e18_per_ohm_m_s": {"a": {"300 K": 0.00011, "600 K": 0.048, "900 K": 0.46}, "c": {"300 K": 1.4e-07, "600 K": null, "900 K": null}}, "undoped_carriers_of_each_sign_per_cm3": {"300 K": 800000000000000.0, "600 K": 4e+17, "900 K": 4.6e+18}, "fermi_level_below_the_valence_band_top_eV": {"300 K": [-0.08, -0.02, 0.09, 0.31], "600 K": [-0.2, -0.09, 0.07, 0.29], "900 K": [-0.24, -0.18, 0.01, 0.26]}, "conductivity_mass_in_electron_masses": {"300 K": [0.77, 0.78, 0.95, 2.5], "600 K": [0.96, 0.97, 1.2, 2.6], "900 K": [1.3, 1.3, 1.5, 2.6]}, "seebeck_mass_in_electron_masses": {"300 K": [0.67, 0.64, 0.47, 1.5], "600 K": [0.59, 0.59, 0.59, 1.7], "900 K": [0.74, 0.74, 0.81, 1.7]}, "highest_power_factor_over_relaxation_time_1e10_W_per_m_K2_s": {"300 K": 2.5, "600 K": 9.4, "900 K": 18}, "doping_at_that_power_factor_per_cm3": {"300 K": 7e+20, "600 K": 1e+21, "900 K": 1e+21}, "seebeck_coefficient_at_that_power_factor_microvolt_per_K": {"300 K": 52, "600 K": 93, "900 K": 131}, "with_a_coefficient_of_at_least_100_microvolt_per_K": {"highest_power_factor_over_relaxation_time_1e10_W_per_m_K2_s": {"300 K": 2.4, "600 K": 4.9}, "doping_at_that_power_factor_per_cm3": {"300 K": 2e+19, "600 K": 3e+20}, "seebeck_coefficient_at_that_power_factor_microvolt_per_K": {"300 K": 175, "600 K": 100}}, "gap_of_these_bands_eV": 0.55}, "structure": {"cell": {"a": 3.373, "c": 20.91}, "sites": [["W", "1a", 0, 0, 0], ["W", "2h", "1/3", "2/3", 0.3295], ["Te", "2h", "1/3", "2/3", 0.0893], ["Se", "2g", 0, 0, 0.251], ["Se", "2g", 0, 0, 0.4079]], "relaxed_in": "r²SCAN+rVV10", "starting_structure": "a calculated one from the Alexandria database"}, "ground_state": {"method": "r²SCAN+rVV10", "program": "dft", "energy_above_hull_meV_per_atom": 50, "magnetic_order": "none"}, "notes_on_the_results": {"notes": ["The undoped crystal's own electrons and holes change the coefficient by 10 μV/K or more up to 10¹⁸ per cm³ at 600 K and up to 10¹⁹ at 900 K, and the second set's often at heavier doping and lower temperature too. Those values, of which some even have their sign reversed, hang on the gap, and on giving electrons and holes the same relaxation time. r²SCAN usually makes a gap too narrow. HSE06 gives these bands a gap of 0.77 eV.", "The bands have a gap of 0.55 eV, against a gap of 0.79 eV without spin–orbit coupling.", "The sums count the calculated bands' states within 1.2 eV of the band edges, with BoltzTraP2's limit on the Fermi function's argument (fd._FD_XMAX) set to 60. For the second set, our script finds the mean squared velocity at each energy in bins of 0.005 meV, on up to eight randomly shifted k-meshes.", "BoltzTraP2 interpolated the bands from 261 k-points that symmetry leaves distinct, and misses further points near the edges by about 3 meV. The crystal's lattice planes lie up to 20.9 Å apart, so each k-point near a band edge was put on a line of 16 across the zone, at right angles to those planes. As a check, the sums were repeated with lines of half as many, and with a Fourier series that is smoother from one line to the next, each time with other random shifts. That changes the given tables of Seebeck coefficients and conductivities by 5% or less, with a coefficient's size taken as at least 86 μV/K and at most 500. Any that it changes by over 5%, or doesn't give, is null, as is an axis's coefficient wherever its conductivity is. So is any mass or power factor that rests on one, or itself changes by over 10%, or whose best doping isn't settled.", "The undoped values hang on the gap, and the coefficient above all on the assumption that electrons and holes have the same relaxation time. At 300 and 600 K the two sets disagree even in its sign, so the bands alone don't settle it. At 300 K they hold only for a perfect crystal, since a real one's defects can outnumber so few carriers.", "The values without an axis are for grains of all orientations side by side. It can conduct under 5% as well along c as it does at best, so the coefficient there is of little use, and a few carriers of the other sign can set it.", "The highest power factor is sought among the dopings of 10¹⁷ to 10²¹ per cm³ that give the coefficient the carriers' own sign, and leave the Fermi level within 0.5 eV of the gap. At 600 and 900 K it is still rising at one of those limits. At 300 and 600 K its coefficient is under 100 μV/K in size, so the carriers' own conduction of heat would leave a poor thermoelectric."]}, "run_times": {"this_property": ["r²SCAN single point, 2 runs (9 atoms): 12 s (98 k-points) and 16 s (242 k-points) on 4 vCPUs (AMD EPYC).", "r²SCAN single point with band energies, 2 runs (9 atoms, 98 k-points): 12 s (bands at 6 k-points) and 16 s (bands at 39 k-points) on 4 vCPUs (AMD EPYC).", "r²SCAN+SOC single point with band energies, 3 runs (9 atoms, 98 k-points): from 14 s (bands at 17 k-points) to 24 s (bands at 65 k-points) on 16 vCPUs (AMD EPYC), summing to 55 s.", "r²SCAN+SOC single point with band energies (9 atoms, 98 k-points, bands at 185 k-points): 5.1 min on 4 vCPUs (Intel Xeon).", "BoltzTraP2, band interpolation and Boltzmann transport, 3 runs (9 atoms, 18 bands): from 11 s (145 irreducible k-points) to 28 s (261 irreducible k-points) on 4 vCPUs (AMD EPYC), summing to 66 s.", "Together these used 43 vCPU-minutes."]}}